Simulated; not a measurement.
{"film": "amorphous In–Zn oxide (In:Zn = 1:3)", "defect": "one added H", "method": "Plane-wave PAW DFT in VASP 6.6.1, with the potentials In_d, Ga_d_GW, Zn, O and H, at 450 eV, in a periodic amorphous cell of about 72 metal atoms, made self-consistent at the one k-point (¼, ¼, ¼). Each run begins with a rough one in PBEsol, which in a charged cell gives a BRMIX warning, as it starts from neutral atoms. Every run is a single point at a structure that r²SCAN relaxed in our DFT code, in a cell that a learned potential had quenched. A defect's structure is a minimum from a search about one site. It needn't be the lowest there, nor its charge the stable one. The cell has one defect for about 100 O, and a uniform background cancels any charge. Its O are matched to the perfect film's by the least movement, which also names any vacant site, and a distance from the defect is from the nearest of that site and its H. r²SCAN and LAK are meta-GGAs, and HSE06 is a screened hybrid. A shift is a core electron's binding energy, as XPS sees it, less its element's mean in the perfect cell. An initial-state shift has no hole, and is that of the depth of r²SCAN's 1s level, for the metals too. A shift with the hole comes from the cost in total energy of taking an electron from one atom's O 1s, In 3d, Ga 2p or Zn 2p shell and out of the cell, while the valence electrons relax, without spin, and the atoms and the other core electrons are held. That cost less the 1s level's depth is set against its mean over eight O, or two atoms of that metal, drawn at random from the perfect cell, and the difference is added to the initial-state shift. A defect's cell is aligned with the perfect one on the levels of the half of the atoms that lie furthest from the defect. The atoms described are any hydroxyl's O, the nearest metal to any H on metal and, where electrons are trapped, the nearby metal or pair of metals whose spheres gain most s electrons in r²SCAN. Beside an H, those must also match the metals that hold the electrons in our DFT code. If that leaves no O or no metal, the most changed one is added, which is that within 4 Å whose 1s level the defect moves most, up or down. In, Ga and Zn count as bonded to O within 2.65, 2.35 and 2.5 Å, and to H within 2.45, 2.2 and 2.25, and H to O within 1.3.", "film's_making": "The film is modelled by 7 cubic, periodic and stoichiometric cells of 153 atoms, with no surface and no hydrogen of their own. A learned potential cooled each from a melt, at 30 K/ps from 1,900 to 700 K, at no pressure. Most compositions were cooled more slowly, but those like this one then tend to crystallise. 3 more of this film's cells were dropped for beginning to crystallise. r²SCAN relaxed the cells to zero pressure, though a cube keeps a shear stress of about 1 GPa, and aged them: it put a vacancy (neutral, and +2) or a proton at each O, or a hydride beside each metal atom, relaxed, undid that and relaxed again, and kept any form that was over 0.04 eV lower with no O–O or metal–metal bond. A wider search can still find lower ones. A sputtered or ALD film isn't made so, and its structure may differ.", "known_errors": "An initial-state shift can have the wrong sign beside a defect: in our first 450 or so defects, r²SCAN's hole added 0.4 to 1.0 eV at a hydroxyl, and took 0.3 to 1.0 eV from a metal with trapped electrons, 0.2 ± 0.1 from a hydride's metal and 0.1 ± 0.2 from an O beside a vacancy. Beside a charged defect that was alone, with no free carriers, the shifts would be roughly 0.2 eV higher for each positive charge and lower for each negative one, which can be 100% of them, and that isn't added. The few drawn atoms leave the zero of the shifts with a hole unsure by about 0.04 eV, or 8% of a shift of 0.5 eV. In five defects' cells, a cutoff of 600 eV or four k-points moved r²SCAN's shifts by at most 0.01 eV, or 2% of their mean size. Between gases, such shifts were within about 5% of those of PySCF with all electrons, though each metal had only two or three gases. No larger cell was tried, and no second code has repeated a film.", "lab_check": "Against hydroxyls' measured O 1s shifts in eight crystalline hydroxides and oxyhydroxides, r²SCAN's were 14% (0.16 eV) off on average, mostly too small, which passes our bar of 25%. LAK's and HSE06's were 12% off. In amorphous InGaZnO₄, ZnGa₂O₄ and ZnAl₂O₄, seven separations of O 1s from a metal's line, less the same in that metal's own oxide, were 92% (0.23 eV) off in r²SCAN, which misses that bar, though the sources themselves scatter by 0.1 to 0.3 eV. The shifts of metal–metal bonds in GaSe and InSe had the right sign and were 33% too small, but are too few for a test. No shift at a vacancy or a hydride was checked.", "series": "XPS shifts: added H atoms in amorphous In–Zn oxide (In:Zn = 1:3)", "cell": {"name": "cell 4, site 120", "atoms_with_no_defect": "In18 Zn54 O81", "side_Å": 12.36, "film's_density_g/cm³": 6.03}, "charge": "+1", "hydrogen_is": "a hydroxyl", "atoms_within_4_Å_of_the_defect_or_described_below,_by_their_numbers_in_this_cell,_xyz_in_Å": "H 153: 0.00 0.00 0.00; O 131: -0.52 0.63 -0.54; O 74: 1.47 -1.13 0.54; Zn 38: 1.19 -1.81 -1.30; Zn 71: 0.89 1.32 -1.99; Zn 55: -0.87 2.40 0.24; O 137: -0.78 -1.82 -1.65; Zn 40: -1.53 -2.09 0.11; Zn 20: -0.79 0.52 2.45; Zn 30: 2.65 0.34 0.18; Zn 65: -1.41 -0.08 -2.30; O 125: -1.69 -1.20 1.88; O 130: 0.01 2.29 1.95; O 75: 2.08 2.11 -0.74; O 120: 1.94 -0.36 -2.44; Zn 24: 1.98 -0.81 2.69; O 86: -0.70 1.84 -2.98; O 136: 2.86 0.90 2.02; Zn 33: 1.56 -3.07 1.13; O 149: -0.37 -3.58 0.82; Zn 66: -3.65 0.93 -0.51; Zn 50: 1.96 2.59 1.99; O 77: 0.60 0.16 3.75; O 90: -2.84 2.62 0.12", "about_this_form": ["The film doesn't go back once this defect is undone, so its changes include a lasting rearrangement."], "atoms": [{"line": "O 1s of atom 131", "is": "a hydroxyl's O", "neighbours_(and_how_many_O_each_metal_has)": "Zn at 1.96 Å (4 O), Zn at 2.10 Å (5 O), Zn at 2.13 Å (4 O); H at 0.981 Å", "from_the_defect_Å": 0.98, "in_the_perfect_film": "Zn at 1.94 Å (4 O), Zn at 1.96 Å (4 O), Zn at 1.99 Å (5 O), Zn at 2.32 Å (5 O)", "moved_from_there_Å": 1.07, "initial-state_shift_in_r²SCAN_eV": 0.81, "of_which_the_change_from_the_perfect_film_eV": 1.19, "shift_with_the_hole_eV": {"r²SCAN": 1.5, "LAK": 1.64, "HSE06": 1.53}}, {"line": "Zn 2p of atom 71", "is": "the most changed metal within 4 Å", "neighbours": "O at 1.90, 1.95, 2.03 and 2.13 Å; nearest metal Zn at 2.71 Å", "from_the_defect_Å": 2.55, "in_the_perfect_film": "O at 1.88, 1.91 and 1.99 Å; nearest metal Zn at 2.81 Å", "moved_from_there_Å": 0.16, "initial-state_shift_in_r²SCAN_eV": 0.66, "of_which_the_change_from_the_perfect_film_eV": -0.55, "shift_with_the_hole_eV": {"r²SCAN": 0.46, "LAK": 0.5, "HSE06": 0.47}}], "other_atoms_within_4_Å": {"columns": "the atom (and its neighbours), its distance from the defect in Å, its initial-state shift in r²SCAN, and the change in that from the perfect film, in eV", "rows": ["O 74 (Zn4) 1.93 -0.10 0.20", "Zn 38 (4 O) 2.53 0.14 0.17", "Zn 55 (4 O) 2.56 -0.11 0.01", "O 137 (InZn3) 2.57 0.05 0.25", "Zn 40 (4 O, was 5 O) 2.59 -0.07 0.30", "Zn 20 (4 O) 2.62 -0.05 0.22", "Zn 30 (4 O) 2.68 -0.18 0.07", "Zn 65 (5 O) 2.70 0.05 0.27", "O 125 (InZn3) 2.80 0.02 0.24", "O 130 (Zn4) 3.01 -0.10 0.09", "O 75 (InZn3) 3.06 -0.01 -0.18", "O 120 (In2Zn2) 3.14 0.47 -0.01", "Zn 24 (5 O) 3.44 -0.36 0.10", "O 86 (InZn3) 3.58 0.21 -0.23", "O 136 (Zn4) 3.62 -0.20 0.08", "Zn 33 (4 O) 3.62 0.03 0.10", "O 149 (InZn3) 3.69 -0.42 0.14", "Zn 66 (4 O) 3.80 0.12 0.33", "Zn 50 (4 O) 3.81 -0.35 0.03", "O 77 (InZn3) 3.81 0.00 0.04", "O 90 (InZn3) 3.86 0.25 0.57"]}, "initial-state_shifts_in_r²SCAN_of_the_cell's_80_O_other_than_a_hydroxyl's": {"mean_change_from_the_perfect_film_of_the_11_within_4_Å_eV": 0.11, "greatest_eV": {"here": 0.75, "at_the_same_sites_in_the_perfect_film": 0.7}, "number_over_+0.8_eV": {"here": 0, "at_the_same_sites_in_the_perfect_film": 0}}, "rough_addition_to_the_shifts_beside_the_defect_if_it_were_alone,_with_no_background_or_free_carriers,_as_a_point_charge_in_the_film's_calculated_static_permittivity_eV": 0.2, "mean_seconds_for_one_hole_on_16_vCPUs,_with_the_last_two_starting_from_r²SCAN's_orbitals": {"the start in PBEsol": 201, "r²SCAN": 298, "LAK": 474, "HSE06": 1954}, "run_times": ["r²SCAN ground state, with core levels and field gradients, in VASP, 2 runs (153 to 154 atoms): 417 to 557 s each on 16 vCPUs (AMD EPYC).", "single points with a core hole in r²SCAN, then LAK, then HSE06, in VASP, 2 runs (154 atoms): 2,819 to 3,040 s each on 16 vCPUs (AMD EPYC).", "LAK ground state, with core levels and field gradients, in VASP (154 atoms): 718 s on 16 vCPUs (AMD EPYC).", "HSE06 ground state, with core levels and field gradients, in VASP (154 atoms): 1,938 s on 16 vCPUs (AMD EPYC)."]}